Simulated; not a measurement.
{"subject": "2H-MoSe₂ with Br on 1.56% of the Se sites (5.0×10²⁰ cm⁻³)", "series": ["Dopants on 1.56% of the Se sites of 2H-MoSe₂ (5.0×10²⁰ cm⁻³)", "Br on Se in 2H-MoSe₂"], "host": {"name": "2H-MoSe₂", "space_group": "P6_3/mmc", "conventional_vectors_ang": {"a": [3.305, 0.0, 0.0], "b": [-1.653, 2.863, 0.0], "c": [0.0, 0.0, 13.093]}, "about": "Its lattice was relaxed beforehand in our DFT code, with r²SCAN+rVV10. It's the bulk layered crystal, and not a monolayer. Where the cell has several layers, only one holds a dopant.", "conduction_edge_at": "0.54 of the way from Γ to K", "valence_edge_at": "Γ"}, "cell": {"about": "One neutral dopant in a periodic cell with the undoped lattice, so the dopants form an ordered array, all of them substitutional, with no pairs, clusters or compensating defects. It doesn't show whether so much can be dissolved, or how much of it would be active in a real sample. In particular, one neutral dopant can't form a negative DX centre by taking another's electron.", "formula": "Mo32Se63Br", "nearest_dopants_apart_ang": 13.1, "vectors_ang": [[0.0, 0.0, -13.093], [6.611, -11.45, 0.0], [-13.221, 0.0, 0.0]]}, "structure": {"method": "r²SCAN+rVV10 in VASP 6.6.1 (our patched build), on a k-mesh of 3×3×3, through Γ, with our own optimiser. PBEsol first relaxed 6 starts with no symmetry in a cell of 72 atoms: the dopant on its site, with its neighbours moved out or in, with a bond broken in either of two ways, and shaken. r²SCAN+rVV10 then relaxed the lowest few there, each with the symmetry that it nearly had, and the best once more with no symmetry and a bond stretched. The lowest, and up to three others that might be lower at this concentration, were then relaxed in this cell. A form with less symmetry is taken only if it's lower by about 0.03 eV. In r²SCAN+rVV10, a dopant whose valence differs from the replaced atom's began with a moment, and unless one is given lost it, or was lower without it. A hybrid's own relaxation, which wasn't run, might trap a carrier that this leaves free.", "site": "Se site, beside 3 Mo", "point_group": "3m", "keeps_the_site's_symmetry": true, "dopant's_move_ang": 0.1, "bonds_ang": ["Mo 2.619", "Mo 2.619", "Mo 2.619"], "the_replaced_atom's_bonds_ang": ["Mo 2.530", "Mo 2.530", "Mo 2.530"], "atoms_near_the_dopant_ang": ["Br 0.000 0.000 0.000", "Mo 1.682 -0.971 1.757", "Mo -1.682 -0.971 1.757", "Mo 0.000 1.942 1.757", "Se -3.324 -0.002 0.098", "Se 3.324 -0.001 0.098", "Se 1.663 -2.878 0.098", "Se -1.663 -2.878 0.098", "Se -1.661 2.879 0.098", "Se 1.661 2.879 0.098", "Se 0.000 0.000 3.385", "Se 1.654 -0.955 -3.125", "Se -1.654 -0.955 -3.125", "Se 0.000 1.909 -3.125", "Mo 0.000 -3.803 1.766", "Mo -3.294 1.901 1.766", "Mo 3.294 1.901 1.766"]}, "lattice_strain": {"method": "r²SCAN+rVV10 in VASP 6.6.1 (our patched build): the doped cell's stress, less the undoped cell's and corrected for the plane waves' cutoff and the forces left on its atoms, over the host's stiffness. This is the strain that would free the cell, to first order, averaged over the dopant's orientations. It includes the free carriers' own effect. The bands below are at the undoped lattice, and the gap's further change is the undoped host's under this strain, in r²SCAN+rVV10.", "known_error": "Against measured lattices, for 17 dopants in Si, Ge, diamond, GaAs, GaSb and two oxides, the median error in the strain over the dopants' density was 0.25 Å³, or 9%, with every sign right, which passed our check. In those oxides, Nb's in SrTiO₃ was 1% too large, and Sn's in In₂O₃ 37% too small. It has no layered host.", "mean_linear_strain_percent": -0.017, "by_axis_percent": {"across c": -0.002, "along c": -0.048}, "linear_strain_over_the_dopants'_density_ang3": -0.35, "gap's_further_change_eV": -0.002}, "bands": {"method": "Each method is a self-consistent run in VASP 6.6.1 (our patched build) on the structure above, with a Gaussian smearing of 0.08 eV and no spin–orbit coupling. Our own script unfolds its orbitals by projecting them on the host's Bloch states. A doped cell's band edge is where most of the weight of the host's edge state has gone, so the dopant's own states may lie in the gap beyond it. Where the dopant splits degenerate states, an edge or valley is the mean of those that fold onto one k-point of the cell. Changes are from the same cell with no dopant, and an edge's own shift is against the mean potential at the cores of the host's atoms beyond the dopant's neighbours. A share on an atom is that of the weight within all the atoms' spheres. Carriers count as free where over half of their orbital (or 35%, if that gives a whole number of them) lies on the host's few states nearest the edge, or nearly all on its nearest dozen, and the edge itself holds some. Two filled orbitals that share one such state evenly count as one. The plane waves reach 330 eV, with the PAW files Br_GW, Mo_sv and Se_GW. Levels are from the doped cell's valence edge, and their ranges are over the k-points that were run. The dopant's own are the states with over a quarter of their weight on it, within the energies that were looked at. For these levels, an edge that isn't well defined is taken as the undoped cell's, aligned by the potential at the cores, or, in a cell with no free carriers or partly filled band, as its lowest empty level, if that is higher.", "known_error": "Which of a dopant's carriers are bound, and its own levels, weren't checked against measurements, and one dopant in a cell can't be a mixture of charge states. Mo on 6.25% of In₂O₃'s In sites has no free electrons here in HSE06, though measured Mo-doped films have 2 to 5×10²⁰ cm⁻³. In our tests on F in ZnO and Al in Si, a cutoff of 620 eV with finer grids moved the meta-GGAs' change of gap, Fermi level and mass by at most 1%. For Al in 54 atoms of Si, a finer k-mesh moved HSE06's by 3%, 1% and under 1%. The array's shape matters. For 147 dopants in two shapes of cell, scaled to one concentration, r²SCAN's change of gap differed by a median of 0.012 eV (28% of it), and for one in ten by over 0.04 eV, or more than its own size.", "r²SCAN, a meta-GGA": {"k_mesh": "4×4×4, shifted off Γ", "spin": "It was started with a moment, and the array's moments are all parallel. An edge's level is the two spins' mean.", "outcome": "The dopant mixes so strongly with the host's conduction band that its electrons are neither clearly free nor clearly bound, so they are given no number, Fermi level or mass.", "moment_bohr_magnetons": {"cell": 0.62, "in_the_dopant's_sphere": 0.02, "in_its_neighbours'": 0.48}, "undoped_gap_eV": 0.998, "conduction_edge": {"note": "It isn't well defined, since the dopant spreads its weight over levels that lie well apart.", "split_in_the_majority_spin_between": [{"shift_eV": -0.122, "weight_percent": 40}, {"shift_eV": -0.04, "weight_percent": 40}, {"shift_eV": 0.119, "weight_percent": 11}]}, "valence_edge": {"shift_eV": -0.019, "weight_kept_percent": 99, "on_the_dopant_percent": 0.1, "minority_spin_over_majority_eV": 0.015}, "next_valleys": [{"band": "conduction", "at": "0.25 of the way from K to H", "from_the_edge_when_undoped_eV": 0.179, "change_eV": null}, {"band": "valence", "at": "K", "from_the_edge_when_undoped_eV": 0.323, "change_eV": -0.01}]}, "TASK, a meta-GGA made for band gaps": {"k_mesh": "4×4×4, shifted off Γ", "spin": "It was started with a moment, and the array's moments are all parallel. An edge's level is the two spins' mean.", "outcome": "The dopant mixes so strongly with the host's conduction band that its electrons are neither clearly free nor clearly bound, so they are given no number, Fermi level or mass.", "moment_bohr_magnetons": {"cell": 0.97, "in_the_dopant's_sphere": 0.03, "in_its_neighbours'": 0.96}, "undoped_gap_eV": 1.223, "conduction_edge": {"note": "It isn't well defined, since the dopant spreads its weight over levels that lie well apart.", "split_in_the_majority_spin_between": [{"shift_eV": -0.211, "weight_percent": 18}, {"shift_eV": -0.092, "weight_percent": 23}, {"shift_eV": -0.024, "weight_percent": 37}, {"shift_eV": 0.064, "weight_percent": 16}]}, "valence_edge": {"shift_eV": -0.017, "weight_kept_percent": 99, "on_the_dopant_percent": 0.1, "minority_spin_over_majority_eV": 0.028}, "next_valleys": [{"band": "conduction", "at": "0.25 of the way from K to H", "from_the_edge_when_undoped_eV": 0.033, "change_eV": null}, {"band": "valence", "at": "K", "from_the_edge_when_undoped_eV": 0.33, "change_eV": -0.01}], "conduction_band_at_the_level_that_one_electron_for_each_dopant_would_reach": {"slope_over_the_undoped_band's": 0.96, "with_only_the_seven_nearest_put_down_to_the_array": 0.92, "with_the_array's_own_slowing": 0.89, "weight_kept_percent": 77, "on_the_dopant_percent": 1.3, "mostly_in_its_shell": "p", "on_the_replaced_atom_when_undoped_percent": 0.4}, "impurity_bands_in_the_gap": [{"spin": "majority", "mean_eV": 1.16, "range_eV": [1.02, 1.24], "filled_percent": 49, "on_the_dopant_percent": 6, "on_its_neighbours_percent": 56, "can_hold_electrons": 2}], "energies_looked_at_eV": [-1.2, 2.3]}, "LAK, a meta-GGA made for gaps and bonding": {"k_mesh": "4×4×4, shifted off Γ", "spin": "It was started with a moment, and the array's moments are all parallel. An edge's level is the two spins' mean.", "outcome": "The dopant mixes so strongly with the host's conduction band that its electrons are neither clearly free nor clearly bound, so they are given no number, Fermi level or mass.", "moment_bohr_magnetons": {"cell": 0.93, "in_the_dopant's_sphere": 0.03, "in_its_neighbours'": 0.92}, "undoped_gap_eV": 1.063, "conduction_edge": {"note": "It isn't well defined, since the dopant spreads its weight over levels that lie well apart.", "split_in_the_majority_spin_between": [{"shift_eV": -0.176, "weight_percent": 27}, {"shift_eV": -0.078, "weight_percent": 28}, {"shift_eV": -0.006, "weight_percent": 25}, {"shift_eV": 0.103, "weight_percent": 17}]}, "valence_edge": {"shift_eV": -0.019, "weight_kept_percent": 99, "on_the_dopant_percent": 0.1, "minority_spin_over_majority_eV": 0.029}, "next_valleys": [{"band": "conduction", "at": "0.25 of the way from K to H", "from_the_edge_when_undoped_eV": 0.172, "change_eV": null}, {"band": "valence", "at": "K", "from_the_edge_when_undoped_eV": 0.315, "change_eV": -0.01}], "impurity_bands_in_the_gap": [{"spin": "majority", "mean_eV": 1.01, "range_eV": [0.9, 1.12], "filled_percent": 62, "on_the_dopant_percent": 5, "on_its_neighbours_percent": 54, "can_hold_electrons": 1}], "energies_looked_at_eV": [-1.2, 2.2]}, "no_result": {"HSE06": "It wasn't run in this cell."}}, "run_times": ["PBEsol relaxation of a doped cell in VASP, 6 runs (72 atoms): 520 to 2,230 s each on 8 vCPUs (AMD EPYC, Intel Xeon).", "r²SCAN+rVV10 relaxation of a doped cell in VASP, 3 runs (72 to 96 atoms): 2,063 to 8,272 s each on 32 vCPUs (Intel Xeon).", "r²SCAN+rVV10 stress of the doped cell in VASP, 2 runs (96 atoms): 3,862 to 7,758 s each on 32 vCPUs (AMD EPYC).", "r²SCAN+rVV10 stress of the undoped cell in VASP (96 atoms): 1,075 s on 32 vCPUs (Intel Xeon).", "r²SCAN bands of the doped cell in VASP (96 atoms): 2,531 s on 32 vCPUs (AMD EPYC).", "r²SCAN bands of the undoped cell in VASP (96 atoms): 1,677 s on 32 vCPUs (AMD EPYC).", "r²SCAN bands of the undoped cell with carriers in a uniform background in VASP (96 atoms): 1,160 s on 32 vCPUs (AMD EPYC).", "TASK bands of the doped cell in VASP (96 atoms): 4,435 s on 32 vCPUs (AMD EPYC).", "TASK bands of the undoped cell in VASP (96 atoms): 1,048 s on 32 vCPUs (Intel Xeon).", "TASK bands of the undoped cell with carriers in a uniform background in VASP (96 atoms): 1,267 s on 32 vCPUs (Intel Xeon).", "LAK bands of the doped cell in VASP (96 atoms): 3,238 s on 32 vCPUs (AMD EPYC).", "LAK bands of the undoped cell in VASP (96 atoms): 1,098 s on 32 vCPUs (AMD EPYC).", "LAK bands of the undoped cell with carriers in a uniform background in VASP (96 atoms): 977 s on 32 vCPUs (AMD EPYC)."]}